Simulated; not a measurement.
{"formula": "CoBr2", "space_group": "P-3m1", "property": "the electronic and static permittivities, Born charges and optical vibrations at Γ", "method": {"name": "the dielectric response, starting from the crystal as relaxed in HSE06+D3", "program": "our DFT code", "run_in": "HSE06+D3", "as_run": ["Our DFT code calculated the response to a field and the vibrations at Γ by perturbation theory in HSE06+D3, for the relaxed crystal, in its magnetic order. The force constants come from a coarser k-mesh than usual, on which soft polar vibrations come out too soft."], "by_quantity": ["birefringence: HSE06+D3, of the electrons alone, at long wavelengths; in size", "refractive index: HSE06+D3, of the electrons alone, at long wavelengths"], "in_general": "Perturbation theory gives the electronic permittivity and, except in most magnets, the Born charges. Where it can't take the ground state's functional, another stands in. Harmonic vibrations give the ions' part. Against measurements, r²SCAN's electronic permittivity was typically 5% off (HSE06's 2%), at worst 31% high or 66% low, and the top frequency 3%. Across 120 crystals, r²SCAN's static permittivity was typically 4% off below 20, and 21% above. Our DFT code gives the electrons' response and force constants. A repeat uses VASP. Our own scripts take slopes where runs give only forces or Berry phases, impose symmetry and sum rules, find the modes, and apply Gonze and Lee's formulas."}, "notes": ["Our DFT code calculated the response to a field and the vibrations at Γ by perturbation theory in HSE06+D3, for the relaxed crystal, in its magnetic order. The force constants come from a coarser k-mesh than usual, on which soft polar vibrations come out too soft."], "caution": "Some of these results are doubtful; see the notes after them.", "values": {"electronic_permittivity": 4.14, "static_permittivity": 6.2, "refractive_index": 2.035, "birefringence": 0.2, "lowest_optical_vibration_at_Γ_in_cm⁻¹": 104, "highest_vibration_at_Γ_without_the_longitudinal_shift_in_cm⁻¹": 207, "highest_vibration_at_Γ_with_the_longitudinal_shift_in_cm⁻¹": 228}, "structure": {"cell": {"a": 3.716, "c": 5.997}, "sites": [["Co", "1a", 0, 0, 0], ["Br", "2d", "1/3", "2/3", 0.2384]], "relaxed_in": "HSE06+D3", "starting_structure": "a calculated one from the Materials Project"}, "notes_on_the_results": {"notes": ["Electronic permittivity ε∞, with the ions held: 4.41 in the plane of a and b and 3.61 along c, with a mean of 4.14. Well below the gap and above the vibrations, the mean gives a refractive index of 2.035, and the birefringence is 0.200, with the lower index for a field along c.", "Born charges in e, as means over directions: Co +2.01 (principal values +1.33, +2.36 and +2.36), Br −1.01 (principal values −1.18, −1.18 and −0.67).", "Static permittivity, with the ions free and the cell held: 7.18 in the plane of a and b and 4.27 along c, with a mean of 6.21. Of the 2.06 that the ions add to the mean, 1.84 comes from the vibration at 179 cm⁻¹ (kinetic energy 73% Co and 27% Br) and 0.22 from that at 207 cm⁻¹ (73% Co and 27% Br). The polar vibrations' mean frequency, weighted by what each adds and taken over inverse squares, is 181 cm⁻¹.", "Optical vibrations at Γ, without the longitudinal shift, in cm⁻¹: 104 (×2), 166, 179* (×2), 207*. Those marked * are infrared-active. The lowest one's kinetic energy is 100% Br, and the highest one's 73% Co and 27% Br. With the field that a long polar wave brings, the highest frequency in any direction is 228 cm⁻¹."], "on_the_method": {"caveats": ["D3's coefficients change steeply with this crystal's size, which may have given it a false cell, energy, modulus or magnetic order."]}}, "run_times": {"this_calculation": ["Our DFT code, HSE06+D3 DFPT Γ-point phonons with their ground state (6 atoms, 72 k-points, spin-polarised): 7.5 min on 32 vCPUs (AMD EPYC).", "Our DFT code, HSE06 single point (6 atoms, 36 k-points, spin-polarised): 19 s on 16 vCPUs (Intel Xeon).", "Our DFT code, HSE06 DFPT permittivity and Born charges with their ground state (6 atoms, 36 k-points, spin-polarised): 5.1 min on 16 vCPUs (Intel Xeon).", "Our DFT code, HSE06 DFPT permittivity and Born charges with their ground state (6 atoms, 144 k-points, 192-point k-mesh for the field's response in a reduced basis, 1,600-point k-mesh for the sum of the electric susceptibility, 4×4×4 k-mesh for the exact exchange in that response, spin-polarised): 42 min on 32 vCPUs (AMD EPYC).", "Together these used 28 vCPU-hours."]}}